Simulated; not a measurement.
{"formula": "Mg2TiO4", "space_group": "P4_122", "property": "point defect", "of": {"defect": "Li on Mg's site", "site": ["Mg", "4c", 0.2521, 0.2521, 0.375]}, "method": {"name": "r²SCAN supercell at one k-point, searched from several starting structures in PBEsol, relaxed in VASP, given its energies by single points in our DFT code, corrected for its size, and set against HSE06's band edges", "program": "VASP 6.6.1 for the supercells' structures, with our DFT code for their energies, our DFT code for the band edges and the permittivity, and pydefect 0.10.1 for the correction", "known_error": "Twenty-four acceptors' levels were 0.26 eV from measured ones on average, and mostly too deep, and localised holes were up to 0.8 eV too deep; formation energies were 0.5 eV off for Schottky and Frenkel pairs, nearly all in halides, and a like calculation of neutral oxygen vacancies was 0.8 eV off. All those tests but the oxygen vacancies' had VASP's energies for the supercells, and not our DFT code's. The cells weren't relaxed again in our DFT code, which would usually change the energies only slightly. A capture's relaxation and emission peak are more sensitive to that."}, "notes": ["The remaining notes are on the crystal's structure and ground state.", "In a wide-gap oxide of Ti, V, Nb, Ta, Mo or W, the gap in r²SCAN is typically 0 to 15% below the measured edge of absorption, by our tests."], "caution": "Some of these results are doubtful; see the notes after them.", "values": {"host_band_gap_eV": 5.23, "stable_charges": [1, 0, -1], "transition_levels": [{"charges": "+1/0", "above_valence_band_eV": null, "below_conduction_band_eV": null}, {"charges": "0/-1", "above_valence_band_eV": 1.09, "below_conduction_band_eV": 4.14, "kind": "hole localised at the defect"}], "formation_energy_with_fermi_level_at_valence_band_top_eV": {"+1": null, "0": 1.95, "-1": 3.04}, "formation_energy_with_fermi_level_in_mid_gap_eV": 0.43, "growth_for_these_energies": {"favours_the_defect": "most", "chemical_potentials_from_elements_at_0_K_eV": {"Li": -2.93, "Mg": -4.85}, "in_equilibrium_with": ["the phases into which the crystal would decompose, in its place", "O₂ gas at 1000 K and 1 bar", "solid Li₂TiO₃ from the Materials Project"]}, "unpaired_electrons": {"+1": null, "0": 1, "-1": 0}, "capture_of_a_carrier": {"charge_before": 0, "captures": "electron", "zero_phonon_line_eV": 4.14, "relaxation_energy_eV": 1.51, "mean_phonon_energy_meV": 61, "huang_rhys_factor": 24.9, "classical_barrier_to_nonradiative_capture_eV": 1.14, "emission_peak_if_radiative_eV": 2.63, "emission_width_at_300_K_eV": 0.79}}, "structure": {"cell": {"a": 5.978, "c": 8.396}, "sites": [["Mg", "4a", 0, 0.2485, 0], ["Mg", "4c", 0.2521, 0.2521, 0.375], ["Ti", "4b", 0.5, 0.2365, 0], ["O", "8d", 0.0266, 0.2627, 0.7523], ["O", "8d", 0.2607, 0.4831, 0.9834]], "relaxed_in": "r²SCAN", "starting_structure": "a calculated one from the Materials Cloud three-dimensional crystals database, as copied in the data set Massive Atomic Diversity"}, "ground_state": {"method": "r²SCAN", "program": "our DFT code", "energy_above_hull_meV_per_atom": 5, "magnetic_order": "none"}, "notes_on_the_results": {"notes": ["Charges from +1 to −1 were calculated, in a supercell of 112 atoms whose images lie 11.9 Å apart. There, at one mean-value k-point, away from Γ, VASP relaxed eight defect structures with PBEsol, and then, with r²SCAN, the best at each charge that the defect held. A relaxation stops, often at its first step in the second functional, once it is predicted to gain under 4 meV more in the first or 8 meV in the second, and that gain is counted. One that runs out of steps may have up to 50 meV left. The size correction (after Kumagai and Oba) uses a static permittivity of 13.0 to 18.7 by axis. Of two sites it is on the one that is lowest at a charge of −1, by 0.02 eV in PBEsol. Its other charges were started only there, and on another site its levels may differ.", "Aligned by the mean electrostatic potential, HSE06's valence-band top lies 0.74 eV below r²SCAN's, and its conduction-band bottom 0.54 eV above r²SCAN's, whose gap is 3.95 eV with the supercell's settings. Unless it is said below, a deep level stays put while those edges move, so its depth changes by that edge's shift.", "The formation energies and levels are from single points in our DFT code with r²SCAN, at the same k-point, on the structures that VASP relaxed: the perfect cell's and the defect's at charges of +1 and −1, and also as the trapped hole distorts it. The elements' energies are our DFT code's too, as the chemical potentials are. The structures, the spins, the orbitals that decide which states count and the relaxation that follows a capture are VASP's. So are r²SCAN's own gap and band edges above, and the energy by which the perfect crystal traps a carrier, which therefore compares only roughly with the energies here.", "The level (+1/0) isn't settled, since if the localised hole comes out too deep, it comes out too near the valence band. At the level (0/−1) the hole is localised on a single O (one with 1 Li, 2 Mg and 1 Ti neighbours). Its energy is taken from the orbital that it empties, in the distorted cell with that orbital filled, since r²SCAN would spread it out, and moves with the valence-band top from r²SCAN to HSE06.", "At a charge of −1, it has 4 O at 2.01 Å, where Mg had 4 O at 1.98 Å. At a charge of +1, it has 4 O at 1.93 to 2.09 Å, where Mg had 4 O at 1.98 Å, and 2 O atoms have moved 0.6 to 0.8 Å off their sites. At a charge of 0 the defect has the localised hole. 75% of its orbital is on one O. The O's bond to Ti, of 1.83 Å, lengthens by 0.26 Å, its bond to Li, of 2.01 Å, lengthens by 0.03 Å, and its 2 bonds to Mg, of 2.04 to 2.07 Å, lengthen by between 0.02 and 0.18 Å.", "These energies put the crystal 5 meV per atom above its competing phases of other formulas, which is within the functional's error, so it is taken as level with them, which narrows the chemical potentials' range or fixes them.", "At a charge of 0 the defect can capture an electron from the conduction-band bottom, which frees 4.14 eV. The atoms then move, by 2.2 amu^½ Å in mass-weighted distance, and give 1.51 eV to phonons, so the emission peaks at 2.63 eV. Of that relaxation, 0.37 eV is the correction for the cell's size, mostly for the ions' polarisation beyond it. The motion and its forces are only those within the cell. By the forces that set off that motion, the phonons' mean energy is 61 meV, and so the Huang–Rhys factor is 25. That makes the band 0.71 eV wide at half its height in the cold, and 0.79 eV at 300 K. The two states' parabolas cross 1.1 eV up, which is the classical barrier to capture without light. Any error in HSE06's gap passes into these energies. Stiff modes rule the phonons' mean energy, so the Huang–Rhys factor is a lower bound. The electron is taken from its band's edge, though by this method it first traps itself in this crystal, by 0.72 eV, which would lower the zero-phonon line by as much. In our tests in GaN, this method's emission peaks were 0.15 to 0.9 eV too low.", "By this method a hole also traps itself in the perfect crystal, by 0.76 eV, so no more than the rest of its depth binds it to the defect.", "O₂ is taken as no richer than at 1000 K and 1 bar, and all else is at 0 K. With the Fermi level less than 2.19 eV below the conduction-band bottom its energy is below zero, so it would form until it had pushed the Fermi level back.", "The charge 0 is stable by only 0.13 eV, which is within this method's error, so it may not be stable at all. This Li has no valence electron left to give once the defect's charge is −1, so at +1 the further holes are on the host's atoms, some of which may have formed a new bond. Only the nearest neighbours are listed, so longer bonds may be left out. In such a compound of Ti, HSE06's gap may be too wide as well as too narrow, and the levels' depths err with it. The edges' error also passes into the formation energies of charged states, and of those with a shallow or localised carrier.", "With two or more holes, this defect may have a lower structure than the search found, since two O atoms can then bond, and not every pair was tried. So the values that this is likeliest to change aren't given, and the others are for the structures that were found."]}, "run_times": {"this_property": ["Our DFT code, r²SCAN single point, 5 runs: from 13 s (28 atoms, 36 k-points) to 57 s (112 atoms, 1 k-point, charged cell) on 4 vCPUs, summing to 3.4 min.", "Our DFT code, HSE06 single point (28 atoms, 32 k-points): 52 s on 16 vCPUs (AMD EPYC).", "Our DFT code, r²SCAN single point with band energies, 2 runs (28 atoms, 64 k-points): 22 s (bands at 4 k-points) and 34 s (bands at 14 k-points) on 4 vCPUs.", "Our DFT code, r²SCAN DFPT Γ-point phonons, permittivity and Born charges with their ground state (28 atoms, 36 k-points, further k-points of its own for the field's response): 76 s on 16 vCPUs (AMD EPYC).", "pydefect, finite-size charge corrections, 11 runs: 2 to 3 s each on 4 vCPUs, summing to 27 s.", "Its runs, timed or not, include those on the perfect crystal, and any on an element, but not those behind its hull of competing phases."]}}